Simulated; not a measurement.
{"formula": "Cs2TlF5", "space_group": "C2/m", "property": "spin–orbit splittings at the band edges", "method": {"name": "r²SCAN with spin–orbit coupling", "program": "our DFT code", "known_error": "In our tests on 11 semiconductors with no atom heavier than tellurium, r²SCAN's split-off energies were typically 5% under the measured ones (in Carrier and Wei, arXiv:cond-mat/0403409), while its gaps are usually too narrow, and its spin splittings have had only one test against measurement (Sakano et al., arXiv:1205.3005)."}, "notes": ["The bands, and so the gap, were made self-consistent with spin–orbit coupling, with no atom moved.", "The crystal has an inversion, which with time reversal keeps every level twofold, so no band's spins are split.", "The remaining notes are on the crystal's structure and ground state.", "The gap of a halide in r²SCAN is typically 25 to 35% too narrow, by our tests."], "structure": {"cell": {"a": 14.717, "b": 6.436, "c": 8.101, "beta": 119.4}, "sites": [["Cs", "4i", 0.0274, 0, 0.7618], ["Cs", "4i", 0.3278, 0, 0.7205], ["Tl", "4i", 0.3181, 0, 0.2243], ["F", "4e", 0.25, 0.25, 0], ["F", "4i", 0.1678, 0, 0.2081], ["F", "4i", 0.4422, 0, 0.1605], ["F", "8j", 0.1296, 0.2538, 0.5705]], "relaxed_in": "r²SCAN", "starting_structure": "a guess, made by putting other elements into another crystal's structure, and relaxing or resizing it with learned potentials"}, "values": {"r²SCAN_gap_without_the_coupling_eV": 3.85, "r²SCAN_gap_with_the_coupling_eV": 3.82, "valence_top_at": "Γ", "conduction_bottom_at": "Γ", "valence_spin_splitting_meV": 0, "valence_spin_splitting_coefficient_α_eV_Å": 0, "conduction_spin_splitting_meV": 0, "conduction_spin_splitting_coefficient_α_eV_Å": 0}, "ground_state": {"method": "r²SCAN", "program": "our DFT code", "energy_above_hull_meV_per_atom": 0, "magnetic_order": "none"}, "notes_on_the_results": {"notes": ["Without the coupling, neither edge is a threefold level that lies clear of the other bands, so no split-off energy is given.", "The remaining notes are on the crystal's structure and ground state.", "An estimate puts this formula's other structure higher. It rests on a stored DFT result in ABINIT's r²SCAN, shifted by a fit to the scale of our DFT code's r²SCAN. Only the shift depends on a structure that a learned potential relaxed."]}, "run_times": {"this_property": ["Our DFT code, r²SCAN+SOC single point with band energies (16 atoms, 36 k-points, with a search for the band edges over many further k-points): 27 s on 16 vCPUs (Intel Xeon)."]}}